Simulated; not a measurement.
{"formula": "InI", "space_group": "Cmcm", "property": "the cohesive energy", "method": {"name": "diffusion Monte Carlo on cohesion, starting from the crystal as relaxed in r²SCAN+rVV10", "program": "QMCPACK 4.4.0; Quantum ESPRESSO 7.5", "as_run": ["QMCPACK calculated the energy by diffusion Monte Carlo, with the nodes of LDA's orbitals, for the structure that r²SCAN+rVV10 relaxed, and moved no atom."], "by_quantity": ["cohesive energy: diffusion Monte Carlo"], "in_general": "Fixed-node diffusion Monte Carlo on LDA's orbitals with ccECP pseudopotentials, extrapolated from two supercells and two time steps, without vibrations or spin–orbit coupling. In our tests this set-up missed twelve simple crystals' measurements without zero-point energy (Goldzak et al., 2022) by 0.05 eV per atom on average and 0.12 at most. r²SCAN's average was 0.06. This set-up missed some compounds of Ti or later groups' metals by up to 0.8. Quantum ESPRESSO gives the crystal's orbitals and size corrections, and QMCPACK its energy. The free atoms are QMCPACK's on PySCF's orbitals, or PySCF's alone for H, Li, Be, Na and Mg. Our own scripts extrapolate the energies.", "caveats": ["In our tests, compounds of Ga, Ge, In, Sn, Pb and Bi, whose pseudopotentials have the outer d shell in the core, were bound from 0.5 eV too strongly to 1.2 too weakly for each such atom, so the cohesive energy of InI may be off by up to 0.60 eV per atom, beyond its error.", "Spin–orbit coupling, which is left out, lowers the free atoms by about 0.26 eV per atom, by measured or calculated levels, so the cohesive energy of InI is too high by up to about that much, here and in a functional alike.", "The error is that of the walks' statistics and of the extrapolation from two supercells to an endless crystal, with an allowance for the fixed nodes and the pseudopotentials. That allowance, 0.06 eV per atom, mostly cancels between two forms of one formula. But a run scatters by about 0.02, or about its statistical error where that is larger, and such scatter doesn't cancel."]}, "notes": ["QMCPACK calculated the energy by diffusion Monte Carlo, with the nodes of LDA's orbitals, for the structure that r²SCAN+rVV10 relaxed, and moved no atom.", "The error is that of the walks' statistics and of the extrapolation from two supercells to an endless crystal, with an allowance for the fixed nodes and the pseudopotentials. That allowance, 0.06 eV per atom, mostly cancels between two forms of one formula. But a run scatters by about 0.02, or about its statistical error where that is larger, and such scatter doesn't cancel. The statistical error is a chosen aim, which longer walks would lower."], "structure": {"cell": {"a": 4.831, "b": 12.653, "c": 4.711}, "sites": [["In", "4c", 0, 0.0995, 0.25], ["I", "4c", 0, 0.353, 0.25]], "relaxed_in": "r²SCAN+rVV10", "starting_structure": "a measured one from the Crystallography Open Database"}, "values": {"cohesive_energy_by_diffusion_Monte_Carlo_in_eV_per_atom": 2.45, "correction_by_diffusion_Monte_Carlo_to_the_cohesive_energy_in_eV_per_atom": null}, "notes_on_the_results": {"notes": ["Cohesive energy by diffusion Monte Carlo: 2.45 ± 0.07 eV per atom, from free atoms with the same pseudopotentials, without zero-point motion.", "r²SCAN+rVV10 itself gives 2.57 eV per atom. The difference, −0.12, doesn't count as a correction, since this set-up may have a larger error for such a compound.", "The walks were in supercells of 12 and 56 atoms at a time step of 0.025 Ha⁻¹, and in the smaller at 0.05 too. Their cohesive energies were first corrected in LDA, by −0.287 and +0.041 eV per atom for their k-points, and by −0.387 and −0.083 for their size, after Kwee, Zhang and Krakauer (2008). The extrapolation to an endless crystal then changes the larger's by −0.005, and that to no time step by +0.009. The walks' statistics alone give an error of 0.017. In our tests, compounds of Ga, Ge, In, Sn, Pb and Bi, whose pseudopotentials have the outer d shell in the core, were bound from 0.5 eV too strongly to 1.2 too weakly for each such atom, so the cohesive energy of InI may be off by up to 0.60 eV per atom, beyond its error. Spin–orbit coupling, which is left out, lowers the free atoms by about 0.26 eV per atom, by measured or calculated levels, so the cohesive energy of InI is too high by up to about that much, here and in a functional alike."], "on_the_method": {"uncertainty_of_the_calculation": {"cohesive energy": "0.07 eV per atom"}}}, "run_times": {"this_calculation": ["Quantum ESPRESSO, LDA ground states without and with the KZK finite-size correction (4 atoms, 4×4×4 k-mesh, 110 Ry cutoff): 16 s on 16 vCPUs (AMD EPYC)."]}}